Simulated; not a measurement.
{"formula": "La2CuGe6", "space_group": "Amm2", "property": "optical response and colour of a metal", "method": {"name": "r²SCAN", "program": "dft", "known_error": "In our tests on 21 metals, its reflectance near 633 nm missed the measured one by 4 percentage points in the median, but by 19 to 28 in copper, TiN and AuAl₂, and in an earlier test by 38 in VN."}, "notes": ["The spectrum is that of independent particles, without local fields or spin–orbit coupling. The free electrons' damping isn't calculated, but taken as 0.1 eV. The transitions between bands are smeared by 0.1 eV, and their lifetimes, which would smooth peaks and dips, are left out.", "r²SCAN misplaces the f levels of La, so the transitions from or to them are unreliable.", "The lowest plasmon is taken as the first energy at which ε₁ rises through zero with an ε₂ under 2, or under 5 if that zero is sharp. The strongest peak of energy loss can lie far higher. Over 8 eV ε₁ often grazes zero, so the plasmon can be many eV wide, and another zero could have counted. Its energy hasn't been tested against measurement."], "values": {"unscreened_plasma_energy_of_free_electrons_eV": 3.67, "least_unscreened_plasma_energy_over_polarisations_eV": 2.23, "polarisation_of_plasmon_and_onset": "along b", "lowest_plasmon_eV": 14.71, "interband_onset_eV": null, "reflectance_percent": {"450 nm": 51, "550 nm": 58, "633 nm": 60, "650 nm": 61}, "permittivity_at_633_nm": {"ε1": -4.0, "ε2": 15}, "interband_ε2": {"0.5 eV": 81, "0.75 eV": 61, "1 eV": 45, "1.25 eV": 31, "1.5 eV": 24, "2 eV": 15, "3 eV": 15, "5 eV": 8.9}, "plasmonic_quality_−ε1/ε2_at_633_nm": 0.26, "colour_CIELAB": {"L*": 81, "a*": -1, "b*": 6, "C*": 6}, "sunlight_absorbed_by_an_opaque_piece_percent": 38, "daylight_through_a_10_nm_film_percent": 25, "width_of_hyperbolic_range_eV": 0.0, "absorption_of_a_small_sphere_in_water_um2_per_um3": {"400 to 700 nm": 15, "700 to 1350 nm": 3.9}, "mean_interband_ε2_from_800_to_2500_nm": 46}, "structure": {"cell": {"a": 4.238, "b": 4.113, "c": 22.183}, "sites": [["La", "2a", 0, 0, 0], ["La", "2a", 0, 0, 0.3303], ["Cu", "2b", 0.5, 0, 0.5568], ["Ge", "2a", 0, 0, 0.6127], ["Ge", "2a", 0, 0, 0.7233], ["Ge", "2b", 0.5, 0, 0.1134], ["Ge", "2b", 0.5, 0, 0.2243], ["Ge", "2b", 0.5, 0, 0.4483], ["Ge", "2b", 0.5, 0, 0.8818]], "relaxed_in": "r²SCAN", "starting_structure": "a calculated one from the Materials Project"}, "ground_state": {"method": "r²SCAN", "program": "dft", "energy_above_hull_meV_per_atom": 68, "magnetic_order": "none"}, "notes_on_the_results": {"notes": ["A reflectance is a flat surface's at normal incidence, and the colour is that of its mirror reflection in daylight. They and ε are means over polarisations. The film is free-standing, and the sunlight is AM1.5G. The sphere is far smaller than the wavelength, and a value for a range is a mean over photon energy.", "The crystal is so anisotropic that the film is calculated from the whole tensor of ε, and not from its mean. The film's value is the daylight that passes through flat grains which are much wider than the wavelength, averaged over all their orientations, for unpolarised light that falls face on. A single crystal 10 nm thick would pass 22 to 28%, depending on its orientation. A film whose grains are far smaller than its thickness would pass 25%, by Bruggeman's effective medium. We haven't tested either model of the grains against a measured film, and grains of a size between them can give a value outside both.", "The free electrons' plasma energy is 3.67 eV (4.0 along a, 4.4 along b and 2.2 along c). The plasmon is given for light polarised along b, where the crystal conducts best. With the transitions between bands, the lowest plasmon lies at 14.71 eV, where that polarisation's ε₁ rises through zero and ε₂, with the free electrons' part, is 0.36.", "For light polarised along b, the ε₂ of the transitions between bands is already over 1 at 0.3 eV, the lowest energy that is looked at, so no onset is given. A clear window, in which it stays under 1 just above the plasmon, is looked for only where the plasmon lies under 5 eV.", "At 633 nm, by axis, ε is −14 + 16i along a, −12 + 17i along b and 14 + 13i along c. Depending on the polarisation, it reflects 71% along a, 68% along b and 42% along c, a contrast of 29 points.", "The absorption of a small sphere of it in water has no strong, clear peak between 0.5 and 5 eV, but rises to 65 μm² per μm³ by 5 eV. The sphere's plasmon needs ε₁ near −3.5 and a small ε₂.", "From 0.32 eV to 3.78 eV, ε₁ is negative for one polarisation and positive for another. But to count as hyperbolic it has to be larger in size than ε₂ in both, and no such range is 0.05 eV wide. Within that stretch it comes nearest at 1.92 eV, where ε is −15 + 17i along a, −13 + 18i along b and 13 + 12i along c."]}, "run_times": {"this_property": ["r²SCAN single point with independent-particle optics (9 atoms, 432 k-points, 80 empty bands): 29 min on 4 vCPUs (AMD EPYC)."]}}